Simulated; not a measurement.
{"formula": "IrZn8Ga2", "space_group": "C2/m", "property": "orbital make-up of the electronic states", "method": {"name": "r²SCAN, with Löwdin's projections of the states", "program": "our DFT code", "known_error": "In our tests on 61 crystals, our DFT code and VASP agreed within 0.05 eV on a centre and 1 point on a share nine times in ten, but another choice of orbitals often changes a share by 10 to 60% of itself, and typically moves a centre by 0.1 eV, or by 0.3 for an early metal's d and 0.7 for a metal's p."}, "notes": ["Our DFT code projects the states on free atoms' orbitals, made orthogonal by Löwdin's method, and our own script averages over energy, so counts and shares are approximate.", "A shell's centre is the mean energy of the middle 80% of its filled states, over all its element's atoms, and its marks are the means around their 10% and 90% points. Its count includes its share of the bonds, so a formally empty shell has one too.", "In our tests against measurement (in arXiv:1505.05245 and arXiv:2007.11150), r²SCAN put the d states of Zn and Cd 1.6 to 3.2 eV too high.", "Energies are from the Fermi level, and states are counted down to −12 eV, or −17 for Zn 3d, Ga 4s and Ga 4p. A shell may have gaps between its marks, so its centre is a mean and needn't be a level. Weight in a distant band can pull a mark far out, and the centre too.", "Densities of states are of both spins, and are converged to about 5%, except beside narrow peaks and in dips. Those at the Fermi level are averaged over about 0.1 eV, so beside a steep edge they take in its tail.", "These states are calculated without spin–orbit coupling, which would split Ir 5d."], "caution": "Some of these results are doubtful; see the notes after them.", "values": {"filled_shells": {"Ir 5d": {"electrons_per_atom": 8.5, "centre_eV": -3.08, "lower_mark_eV": -5.9, "upper_mark_eV": -1.3}, "Zn 3d": {"electrons_per_atom": 10.0, "centre_eV": -7.77, "lower_mark_eV": -8.4, "upper_mark_eV": -7.2}, "Ga 4s": {"electrons_per_atom": 1.6, "centre_eV": -6.67, "lower_mark_eV": -10.0, "upper_mark_eV": -2.1}, "Ga 4p": {"electrons_per_atom": 3.2, "centre_eV": -3.75, "lower_mark_eV": -8.3, "upper_mark_eV": -0.7}}, "states_at_the_fermi_level_per_eV_per_atom": 0.26, "mean_states_per_eV_per_atom_in_ranges_from_the_fermi_level": {"−1.5 to 0 eV": 0.3, "−0.3 to 0 eV": 0.26, "0 to 0.3 eV": 0.26, "0 to 1.5 eV": 0.25}, "shares_at_the_fermi_level_percent": {"Ga 4p": 28, "Ir 5d": 14, "Ga 4s": 3, "Zn 3d": 2, "the rest": 53}, "states_at_the_fermi_level_per_eV_per_atom_of_its_element": {"Ir 5d": 0.41, "Zn 3d": 0.008, "Ga 4s": 0.038, "Ga 4p": 0.39}}, "structure": {"cell": {"a": 11.787, "b": 5.028, "c": 6.495, "beta": 119.28}, "sites": [["Ir", "2a", 0, 0, 0], ["Zn", "4i", 0.2591, 0, 0.2301], ["Zn", "4i", 0.3939, 0, 0.006], ["Zn", "8j", 0.109, 0.2503, 0.395], ["Ga", "4i", 0.1349, 0, 0.7804]], "relaxed_in": "r²SCAN", "starting_structure": "a calculated one from the Alexandria database"}, "ground_state": {"method": "r²SCAN", "program": "our DFT code", "energy_above_hull_meV_per_atom": 69, "magnetic_order": "none"}, "notes_on_the_results": {"notes": ["Within 1.5 eV of the Fermi level the density of states, per eV and atom and averaged over about 0.1 eV, is highest (0.41) at the lower end of that range. Within 1.5 eV of the Fermi level it is lowest (0.23) at +1.30 eV.", "The rest of the states lies in shells that aren't named, such as most elements' outer s, or in no orbital, as between the atoms. At the Fermi level it is so large that the named shells are a poor description. Most metals' empty p shells aren't projected on, so their neighbours' counts and shares take in part of that weight."]}, "run_times": {"this_property": ["Our DFT code, r²SCAN single point with density of states (11 atoms, 448 k-points, 2,700-point k-mesh for the density of states): 64 s on 16 vCPUs (AMD EPYC)."]}}